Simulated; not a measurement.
{"formula": "Nb4AlC3", "space_group": "P6_3/mmc", "property": "dilute substitutional solute", "of": {"solute": "Sb"}, "method": {"name": "r²SCAN supercell, relaxed in a fixed cell and corrected for its strain", "program": "dft", "known_error": "In pure non-magnetic metals, plain r²SCAN missed 22 measured heats of solution by 0.13 eV on average and up to 0.5, 32 changes of volume by 0.6 Å³ and up to 3.8, with transition metals' the worst, and 18 bindings with a vacancy by 0.07 eV and up to 0.2, and all three heats at saturation were 0.3 to 0.7 eV too high; no compound was checked."}, "notes": ["One atom of Sb took the place of one of Al or Nb or C in a supercell of 112 atoms that repeats every 8.3 Å, and the atoms were relaxed in the fixed cell. Each of five unlike sites was calculated.", "An element's sites are numbered in the order in which the structure lists them."], "values": {"replaces": "Al", "heat_of_solution_from_its_element_eV": 0.34, "chemical_potential_of_the_replaced_atom_for_that_heat_from_its_element_eV": -0.49, "heat_of_solution_at_saturation_eV": 0.62, "change_of_volume_Å3_per_solute_atom": 3.8}, "structure": {"cell": {"a": 3.142, "c": 24.278}, "sites": [["Nb", "4e", 0, 0, 0.157], ["Nb", "4f", "1/3", "2/3", 0.0551], ["Al", "2c", "1/3", "2/3", 0.25], ["C", "2a", 0, 0, 0], ["C", "4f", "1/3", "2/3", 0.6083]], "relaxed_in": "r²SCAN", "starting_structure": "a calculated one from the Materials Project"}, "ground_state": {"method": "r²SCAN", "program": "dft", "energy_above_hull_meV_per_atom": 12, "magnetic_order": "none"}, "notes_on_the_results": {"notes": ["Its heat of solution on Al is 0.34 eV, counted from rhombohedral Sb (space group R-3m). That is for the growth of the host that favours the solute most, with a chemical potential, counted from the element at 0 K, of −0.49 eV for Al, in equilibrium with solid NbAl₃ from the Materials Project, solid Nb₃Al₂C from the Materials Project and solid Nb₆C₅ (structure by analogy). The heat would be 4.27 eV on Nb1, 6.16 eV on C2, 6.28 eV on Nb2 and 6.32 eV on C1, in the growth that favours each. At saturation the heat on Al is 0.62 eV, with chemical potentials, counted from the elements at 0 K, of −0.27 eV for Sb and −0.49 eV for Al, in equilibrium with solid NbAl₃ from the Materials Project, solid Nb₃Al₂C from the Materials Project, solid Nb₆C₅ (structure by analogy) and solid Nb₄AlSb₂ (structure by analogy). That heat depends on how stable solid Nb₆C₅ and solid Nb₄AlSb₂ really are, for which only a predicted structure was used. The higher the heat at saturation, the less dissolves.", "With the Sb on Al, relaxing moves the nearest atoms: 6 Nb by 0.01 Å outwards; 6 Al by 0.11 Å outwards on average. The Sb stays on the site, and as nearest neighbours has 6 Nb at 2.90 Å and 6 Al at 3.23 to 3.27 Å. By the cell's stress and the host's bulk modulus, each atom of Sb would swell the crystal by 3.8 Å³, or 29% of a mean atom's volume. This state has no moments, and no run started with one on the solute.", "On Nb1 the Sb would change the volume by +6.5 Å³, ends 1.02 Å off the site, and has 3 Al at 2.71 Å and 3 C at 2.94 Å. On C2 it would change the volume by +18.4 Å³, and has 6 Nb at 2.51 to 2.67 Å. On Nb2 it would change the volume by +4.6 Å³, and has 6 C at 2.24 to 2.30 Å. On C1 it would change the volume by +20.4 Å³, and has 6 Nb at 2.53 Å.", "No site between the atoms was calculated. Each cell was relaxed again after the Sb had been pushed 0.3 Å off its place, so that no symmetry could hold it. That gained no more than 0.02 eV. A lower form may still have been missed. Zero-point motion and the entropy of vibrations are left out."]}, "run_times": {"this_property": ["Choice of a supercell, 2 runs: 1 to 2 s each on 16 vCPUs (AMD EPYC).", "r²SCAN single point (16 atoms, 1,029 k-points): 64 s on 16 vCPUs (AMD EPYC).", "r²SCAN single point, 12 runs: from 63 s (16 atoms, 1,029 k-points) to 4.1 min (112 atoms, 147 k-points) on 16 vCPUs, summing to 27 min.", "r²SCAN relaxation in a fixed cell, 15 runs (112 atoms, 32 k-points): from 49 s (3 steps) to 5.3 min (8 steps) on 16 vCPUs (AMD EPYC), summing to 35 min.", "Together these used 17 vCPU-hours.", "Its runs, timed or not, include those on the perfect crystal, but not any shared ones behind its elements' energies and its competing phases."]}}